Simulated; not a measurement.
{"formula": "HfNb2Mo", "space_group": "Immm", "property": "Bader charges", "method": {"name": "r²SCAN, with Bader's analysis of the density", "program": "our DFT code", "known_error": "In our tests on over 100 crystals, our DFT code's and VASP's mean charges of an element differed by 0.01 e in the median, and by about 0.3 e at most, in perchlorates, where our DFT code's match a calculation with all the electrons."}, "notes": ["A Bader charge is not an oxidation state: in a salt it's usually smaller, and in an alloy it also counts how the atoms share the space.", "Our own script averages the atoms' charges, and gives any maximum of the density on a bond between two like atoms of a non-metal or metalloid to those atoms.", "Electrons between the atoms, as in an electride, count as an atom's unless the density has a maximum there.", "The values leave out spin–orbit coupling."], "structure": {"cell": {"a": 3.293, "b": 4.716, "c": 9.394}, "sites": [["Hf", "2a", 0, 0, 0], ["Nb", "4j", 0.5, 0, 0.2677], ["Mo", "2c", 0.5, 0.5, 0]], "relaxed_in": "r²SCAN", "starting_structure": "a calculated one from the Alexandria database"}, "values": {"mean_charges_e": {"Hf": 0.96, "Nb": 0.04, "Mo": -1.05}, "mean_basin_volumes_Å3": {"Hf": 15.7, "Nb": 18.2, "Mo": 20.9}}, "ground_state": {"method": "r²SCAN", "program": "our DFT code", "energy_above_hull_meV_per_atom": 20, "magnetic_order": "none"}, "run_times": {"this_property": ["Our DFT code, r²SCAN single point with Bader charges (4 atoms, 2,880 k-points): 36 s on 4 vCPUs (AMD EPYC)."]}}